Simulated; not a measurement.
{"series": "Ni in place of an atom near conductors' faces", "what_changes": "the face and the site", "about": "These values are gathered from the members' own records, and the series may have further members that aren't given here. A pair of members is compared in the methods that have both. The methods disagree on it if two put it in opposite orders, each by more than any stated margin, and it's otherwise too close to tell if one is within that margin. Signs are counted likewise. A percentage is null where the mean size is within the margin. Agreement between methods doesn't show that they're right.", "quantities": [{"quantity": "the formation energy at the inner site, in eV", "methods_and_checks": ["Plane-wave PAW DFT in VASP 6.6.1, with its usual datasets at 450 eV. rev-vdW-DF2 made the structures, from the proposals of the learned potential PET-MAD. RPBE, BEEF-vdW and r²SCAN+rVV10 are single points on those, with all lengths scaled to each one's own lattice. The face is an ideal one, in a small cell with no other defect, and energies are electronic unless they say otherwise. The outer site is that element's outermost, and the inner one the deepest that was calculated on the same sublattice, each with its depth under the face's outermost atoms. B, C, N, O, P, S, the halogens, Ga, As, In and Sb are counted from their hydrides less H2, H from H2, Mn from its free atom, and the rest from their solids. Our check against measurements, mostly quoted ones, had only lone atoms in pure metals, with no halogen and only two on a lattice site. It added the interstitials' zero-point energies. For the deepest H's energy against the enthalpy of solution in the bulk, in 14 cases (H), rev-vdW-DF2 was off by a mean 0.11 eV (24% of their mean size), and by 21% in the changes between them, which met our mark. The first figure is 42% in RPBE, 52% in BEEF-vdW and 23% in r²SCAN+rVV10. For the face's state against the deepest, beside the enthalpy of segregation, in 15 cases (C, S, Si and H), rev-vdW-DF2 was off by a mean 0.29 eV (23% of their mean size), and by 56% in the changes between them, which missed our mark. The first figure is 25% in RPBE, 25% in BEEF-vdW and 30% in r²SCAN+rVV10. Those on a lattice site were off by 0.70 eV (50%) and 0.75 eV (79%), against measurements that we had marked beforehand as weak."], "members": [{"member": "Al at 0.0 and 4.1 Å in CoAl(110)", "note": "The state at 2.1 Å is 0.03 eV lower with spin in rev-vdW-DF2, with a moment of 3.2 μB. Every method's energy includes that gain, and the structure wasn't relaxed with it.", "rev-vdW-DF2": 1.78, "RPBE": 1.71, "BEEF-vdW": 1.78, "r²SCAN+rVV10": 2.08}, {"member": "Al at 0.0 and 4.2 Å in NiAl(110)", "rev-vdW-DF2": 1.08, "BEEF-vdW": 1.08, "r²SCAN+rVV10": 1.28}, {"member": "Al at 0.0 and 4.3 Å in RhAl(110)", "rev-vdW-DF2": 2.18, "RPBE": 2.1, "BEEF-vdW": 2.08, "r²SCAN+rVV10": 2.4}, {"member": "Al at 0.0 and 4.4 Å in IrAl(110)", "rev-vdW-DF2": 2.32, "RPBE": 2.27, "BEEF-vdW": 2.26, "r²SCAN+rVV10": 2.55}, {"member": "Al at 0.0 and 4.7 Å in Al(111)"}, {"member": "Al at 0.0 and 4.7 Å in θ-CuAl₂(001)", "rev-vdW-DF2": -0.03, "RPBE": -0.07, "BEEF-vdW": -0.1, "r²SCAN+rVV10": 0.02}, {"member": "Al at 0.0 and 4.9 Å in Al₃Sc(111)", "note": "At 0.0 Å the guest lies 2.0 Å off the site, beside or over the vacancy, rather than in it.", "rev-vdW-DF2": 0.03, "RPBE": -0.03, "BEEF-vdW": -0.03}, {"member": "Al at 0.0 and 5.3 Å in Al₃Ta(110)"}, {"member": "Al at 0.0 and 5.4 Å in Al₃Ti(110)", "RPBE": 0.4}, {"member": "Al at 0.0 and 5.5 Å in γ-TiAl(110)"}, {"member": "Al at 0.0 and 5.7 Å in NiAl(100)", "note": "The clean slab may be a magnet, as its test with spin gave no usable energy.", "RPBE": 1.04, "BEEF-vdW": 1.07, "r²SCAN+rVV10": 1.24}, {"member": "Co at 0.0 and 3.8 Å in CoSi₂(110)", "rev-vdW-DF2": 0.04, "RPBE": 0.05, "BEEF-vdW": 0.05}, {"member": "Co at 0.0 and 4.0 Å in Co(0001)", "rev-vdW-DF2": -0.06, "RPBE": -0.04, "BEEF-vdW": -0.03, "r²SCAN+rVV10": -0.03}, {"member": "Co at 0.1 and 4.3 Å in CoSi(100)", "note": "The clean slab may be a magnet, as its test with spin gave no usable energy.", "rev-vdW-DF2": 0.07, "RPBE": 0.06, "BEEF-vdW": 0.07, "r²SCAN+rVV10": -0.1}, {"member": "Co at 0.2 and 4.1 Å in CoAl(110)", "rev-vdW-DF2": -0.04, "RPBE": -0.05, "BEEF-vdW": -0.03}, {"member": "Co at 0.7 and 3.8 Å in CoSi₂(111)", "rev-vdW-DF2": 0.02, "RPBE": 0.02, "BEEF-vdW": 0.03}, {"member": "Cu at 0.0 and 3.7 Å in Cu(110)", "rev-vdW-DF2": -0.05, "RPBE": -0.03, "BEEF-vdW": -0.04, "r²SCAN+rVV10": 0.01}, {"member": "Cu at 0.0 and 4.1 Å in Cu(111)", "rev-vdW-DF2": -0.07, "RPBE": -0.04, "BEEF-vdW": -0.06, "r²SCAN+rVV10": -0.01}, {"member": "Cu at 0.0 and 5.4 Å in Cu(100)", "note": "The state at 0.0 Å may be a magnet, as its test with spin gave no usable energy.", "rev-vdW-DF2": -0.03, "RPBE": 0.0, "BEEF-vdW": -0.02, "r²SCAN+rVV10": 0.03}, {"member": "Cu at 1.0 and 3.5 Å in θ-CuAl₂(001)", "RPBE": -1.0, "BEEF-vdW": -1.04, "r²SCAN+rVV10": -1.02}, {"member": "Ir at 0.3 and 4.4 Å in IrAl(110)"}, {"member": "Ir at 0.6 and 3.5 Å in IrSi(011)", "rev-vdW-DF2": 0.0, "RPBE": 0.05, "BEEF-vdW": 0.09}, {"member": "Mo at 0.0 and 4.0 Å in Mo(321)", "RPBE": 0.8}, {"member": "Mo at 0.0 and 4.4 Å in Mo(110)"}, {"member": "Mo at 0.0 and 4.6 Å in Mo(100)", "note": "The state at 4.6 Å may be a magnet, as its test with spin gave no usable energy."}, {"member": "Mo at 0.0 and 5.2 Å in Mo(111)"}, {"member": "Mo at 0.1 and 4.6 Å in tetragonal MoSi₂(110)", "rev-vdW-DF2": 2.1, "RPBE": 2.08, "BEEF-vdW": 2.16, "r²SCAN+rVV10": 2.44}, {"member": "Mo at 0.6 and 4.1 Å in Mo₃Si(110)", "rev-vdW-DF2": 1.12, "RPBE": 1.09, "BEEF-vdW": 1.12, "r²SCAN+rVV10": 1.29}, {"member": "Mo at 1.1 and 5.0 Å in tetragonal MoSi₂(112)", "note": "The state at 1.1 Å isn't the lowest that was found. A structure with one of the film's atoms moved by over 1.5 Å lies 0.35 eV lower, in rev-vdW-DF2 on the structures' mesh, and such structures weren't sought for themselves.", "rev-vdW-DF2": 1.83, "RPBE": 1.8, "BEEF-vdW": 1.87, "r²SCAN+rVV10": 2.15}, {"member": "Mo at 1.2 and 4.6 Å in hexagonal MoSi₂(10-11)", "rev-vdW-DF2": 1.62, "RPBE": 1.58, "BEEF-vdW": 1.67, "r²SCAN+rVV10": 1.84}, {"member": "N at 0.0 and 4.3 Å in TiN(100)", "note": "At 0.0 Å the guest lies 1.0 Å off the site, beside or over the vacancy, rather than in it.", "rev-vdW-DF2": 4.55, "RPBE": 3.9, "BEEF-vdW": 4.3, "r²SCAN+rVV10": 4.8}, {"member": "N at 0.0 and 4.8 Å in ε-TaN(10-11)", "rev-vdW-DF2": 5.6, "RPBE": 4.93, "BEEF-vdW": 5.37, "r²SCAN+rVV10": 5.93}, {"member": "Nb at 0.7 and 4.1 Å in NbSi₂(10-12)", "rev-vdW-DF2": 2.36, "RPBE": 2.27, "BEEF-vdW": 2.35, "r²SCAN+rVV10": 2.66}, {"member": "Pd at 0.0 and 3.9 Å in Pd(100)", "note": "The state at 0.0 Å is 0.05 eV lower with spin in rev-vdW-DF2, with a moment of 5.1 μB. Every method's energy includes that gain, and the structure wasn't relaxed with it. The state at 3.9 Å is 0.07 eV lower with spin in rev-vdW-DF2, with a moment of 6.3 μB. Every method's energy includes that gain, and the structure wasn't relaxed with it."}, {"member": "Pd at 0.0 and 4.5 Å in Pd(111)", "note": "The state at 0.0 Å is 0.08 eV lower with spin in rev-vdW-DF2, with a moment of 8.1 μB. Every method's energy includes that gain, and the structure wasn't relaxed with it. The state at 2.3 Å is 0.10 eV lower with spin in rev-vdW-DF2, with a moment of 8.1 μB. Every method's energy includes that gain, and the structure wasn't relaxed with it. The state at 4.5 Å is 0.08 eV lower with spin in rev-vdW-DF2, with a moment of 8.5 μB. Every method's energy includes that gain, and the structure wasn't relaxed with it."}, {"member": "Pt at 0.0 and 4.6 Å in Pt(111)", "note": "The state at 2.3 Å is 0.03 eV lower with spin in rev-vdW-DF2, with a moment of 2.2 μB. Every method's energy includes that gain, and the structure wasn't relaxed with it. The state at 4.6 Å is 0.02 eV lower with spin in rev-vdW-DF2, with a moment of 2.3 μB. Every method's energy includes that gain, and the structure wasn't relaxed with it.", "r²SCAN+rVV10": -0.2}, {"member": "Pt at 1.0 and 4.0 Å in PtSi(011)"}, {"member": "Rh at 0.0 and 3.7 Å in Rh(100)", "note": "The state at 0.0 Å may be a magnet, as its test with spin gave no usable energy.", "RPBE": 0.2}, {"member": "Rh at 0.0 and 4.3 Å in Rh(111)"}, {"member": "Rh at 0.0 and 4.5 Å in Rh(211)"}, {"member": "Rh at 0.0 and 5.2 Å in Rh(110)"}, {"member": "Rh at 0.2 and 4.3 Å in RhAl(110)", "rev-vdW-DF2": 1.08, "RPBE": 1.08, "BEEF-vdW": 1.1, "r²SCAN+rVV10": 1.24}, {"member": "Rh at 0.5 and 3.3 Å in MnP-type RhSi(011)"}, {"member": "Ru at 0.0 and 3.9 Å in Ru(10-15)"}, {"member": "Ru at 0.0 and 4.2 Å in Ru(0001)", "r²SCAN+rVV10": 0.4}, {"member": "Ru at 0.0 and 4.4 Å in Ru(10-11)"}, {"member": "Ru at 0.0 and 4.6 Å in Ru(10-10)"}, {"member": "Ru at 0.2 and 4.2 Å in CsCl-type RuSi(110)", "rev-vdW-DF2": 1.0, "RPBE": 1.02, "BEEF-vdW": 1.08, "r²SCAN+rVV10": 1.28}, {"member": "Sc at 0.0 and 4.8 Å in ScSi(010)", "rev-vdW-DF2": 2.31, "RPBE": 2.12, "BEEF-vdW": 2.19, "r²SCAN+rVV10": 2.56}, {"member": "Sc at 0.2 and 4.9 Å in Al₃Sc(111)", "rev-vdW-DF2": 1.93, "RPBE": 1.74, "BEEF-vdW": 1.86, "r²SCAN+rVV10": 2.2}, {"member": "Si at 0.0 and 3.2 Å in Mo₃Si(110)", "rev-vdW-DF2": 1.02, "BEEF-vdW": 1.12, "r²SCAN+rVV10": 1.24}, {"member": "Si at 0.0 and 3.8 Å in CoSi₂(110)", "note": "At 0.0 Å the guest lies 2.3 Å off the site, beside or over the vacancy, rather than in it. The state at 0.0 Å isn't the lowest that was found. A structure with the guest over 2.4 Å from the site lies 0.10 eV lower, in rev-vdW-DF2 on the structures' mesh, and such structures weren't sought for themselves.", "RPBE": 0.9}, {"member": "Si at 0.0 and 4.1 Å in NbSi₂(10-12)", "note": "At 0.0 Å the guest lies 1.2 Å off the site, beside or over the vacancy, rather than in it.", "rev-vdW-DF2": 1.28, "RPBE": 1.24, "BEEF-vdW": 1.3, "r²SCAN+rVV10": 1.45}, {"member": "Si at 0.0 and 4.2 Å in CsCl-type RuSi(110)", "rev-vdW-DF2": 1.39, "RPBE": 1.37, "BEEF-vdW": 1.34, "r²SCAN+rVV10": 1.47}, {"member": "Si at 0.0 and 4.2 Å in MnP-type RhSi(011)", "rev-vdW-DF2": 2.67, "RPBE": 2.59, "BEEF-vdW": 2.51, "r²SCAN+rVV10": 2.88}, {"member": "Si at 0.0 and 4.2 Å in TaSi₂(10-12)", "note": "At 0.0 Å the guest lies 1.2 Å off the site, beside or over the vacancy, rather than in it.", "BEEF-vdW": 1.02, "r²SCAN+rVV10": 1.15}, {"member": "Si at 0.0 and 4.4 Å in C54-TiSi₂(111)", "note": "The state at 3.1 Å may be a magnet, as its test with spin gave no usable energy."}, {"member": "Si at 0.0 and 4.4 Å in CoSi(100)", "note": "The clean slab may be a magnet, as its test with spin gave no usable energy. The state at 0.0 Å is 0.02 eV lower with spin in rev-vdW-DF2, with a moment of 1.8 μB. Every method's energy includes that gain, and the structure wasn't relaxed with it.", "rev-vdW-DF2": 1.58, "RPBE": 1.55, "BEEF-vdW": 1.6, "r²SCAN+rVV10": 1.79}, {"member": "Si at 0.0 and 4.4 Å in tetragonal MoSi₂(112)", "note": "At 0.0 Å the guest lies 1.0 Å off the site, beside or over the vacancy, rather than in it. The state at 0.5 Å isn't the lowest that was found. A structure with one of the film's atoms moved by over 1.5 Å lies 0.19 eV lower, in rev-vdW-DF2 on the structures' mesh, and such structures weren't sought for themselves.", "rev-vdW-DF2": 1.71, "RPBE": 1.71, "BEEF-vdW": 1.75, "r²SCAN+rVV10": 1.9}, {"member": "Si at 0.0 and 4.4 Å in tetragonal WSi₂(112)", "note": "The state at 0.0 Å isn't the lowest that was found. A structure with the guest over 2.4 Å from the site lies 0.69 eV lower, in rev-vdW-DF2 on the structures' mesh, and such structures weren't sought for themselves. The state at 2.5 Å isn't the lowest that was found. A structure with one of the film's atoms moved by over 1.5 Å lies 0.07 eV lower, in rev-vdW-DF2 on the structures' mesh, and such structures weren't sought for themselves.", "rev-vdW-DF2": 1.41, "RPBE": 1.39, "BEEF-vdW": 1.43, "r²SCAN+rVV10": 1.57}, {"member": "Si at 0.0 and 4.5 Å in IrSi(011)", "rev-vdW-DF2": 2.67, "RPBE": 2.68, "BEEF-vdW": 2.63, "r²SCAN+rVV10": 2.93}, {"member": "Si at 0.0 and 4.5 Å in tetragonal MoSi₂(110)", "rev-vdW-DF2": 1.73, "RPBE": 1.69, "BEEF-vdW": 1.75, "r²SCAN+rVV10": 1.97}, {"member": "Si at 0.0 and 4.6 Å in C54-TiSi₂(131)", "note": "At 0.0 Å the guest lies 1.2 Å off the site, beside or over the vacancy, rather than in it. The state at 0.5 Å isn't the lowest that was found. A structure with one of the film's atoms moved by over 1.5 Å lies 0.36 eV lower, in rev-vdW-DF2 on the structures' mesh, and such structures weren't sought for themselves.", "rev-vdW-DF2": 1.13, "BEEF-vdW": 1.13, "r²SCAN+rVV10": 1.25}, {"member": "Si at 0.0 and 4.6 Å in NiSi₂(111)", "note": "At 0.0 Å the guest lies 2.2 Å off the site, beside or over the vacancy, rather than in it."}, {"member": "Si at 0.0 and 4.9 Å in NiSi(111)", "note": "At 0.0 Å the guest lies 1.2 Å off the site, beside or over the vacancy, rather than in it. The state at 0.0 Å has one of the film's atoms 1.5 Å off its site, so its energy includes that rearrangement. The state at 2.5 Å has a whole plane of the film shifted sideways by 0.3 Å, so its energy may depend on the slab's size. The state at 2.5 Å isn't the lowest that was found. A structure with one of the film's atoms moved by over 1.5 Å lies 0.51 eV lower, in rev-vdW-DF2 on the structures' mesh, and such structures weren't sought for themselves.", "rev-vdW-DF2": 1.45, "RPBE": 1.31, "BEEF-vdW": 1.26, "r²SCAN+rVV10": 1.58}, {"member": "Si at 0.0 and 5.0 Å in TiSi(210)"}, {"member": "Si at 0.0 and 5.1 Å in PtSi(011)", "note": "At 0.0 Å the guest lies 1.9 Å off the site, beside or over the vacancy, rather than in it. The state at 1.9 Å isn't the lowest that was found. A structure with one of the film's atoms moved by over 1.5 Å lies 0.22 eV lower, in rev-vdW-DF2 on the structures' mesh, and such structures weren't sought for themselves."}, {"member": "Si at 0.0 and 5.1 Å in Ti₅Si₃(0001)", "rev-vdW-DF2": 1.59, "RPBE": 1.55, "BEEF-vdW": 1.62, "r²SCAN+rVV10": 1.76}, {"member": "Si at 0.0 and 5.4 Å in C49-TiSi₂(021)", "note": "At 0.0 Å the guest lies 0.9 Å off the site, beside or over the vacancy, rather than in it. The state at 5.4 Å wasn't fully relaxed, and has a force of 0.04 eV/Å."}, {"member": "Si at 0.0 and 6.1 Å in CoSi₂(111)", "note": "At 0.0 Å the guest lies 2.1 Å off the site, beside or over the vacancy, rather than in it.", "r²SCAN+rVV10": 0.9}, {"member": "Si at 0.4 and 5.4 Å in ScSi(010)", "note": "The state at 5.4 Å may be a magnet, as its test with spin gave no usable energy."}, {"member": "Si at 0.6 and 3.5 Å in δ-Ni₂Si(100)", "note": "The clean slab may be a magnet, as its test with spin gave no usable energy.", "rev-vdW-DF2": 1.79, "RPBE": 1.73, "BEEF-vdW": 1.72, "r²SCAN+rVV10": 1.98}, {"member": "Ta at 0.0 and 4.6 Å in Ta(110)", "rev-vdW-DF2": -0.04, "RPBE": -0.02, "BEEF-vdW": 0.03}, {"member": "Ta at 0.6 and 3.7 Å in ε-TaN(10-11)", "note": "The state at 0.9 Å has one of the film's atoms 1.2 Å off its site, so its energy includes that rearrangement.", "rev-vdW-DF2": 4.23, "RPBE": 3.86, "BEEF-vdW": 3.93, "r²SCAN+rVV10": 4.45}, {"member": "Ta at 0.8 and 4.2 Å in TaSi₂(10-12)", "rev-vdW-DF2": 2.35, "RPBE": 2.27, "BEEF-vdW": 2.36, "r²SCAN+rVV10": 2.66}, {"member": "Ta at 1.3 and 4.0 Å in Al₃Ta(110)", "BEEF-vdW": 0.8}, {"member": "Ti at 0.0 and 4.5 Å in Ti(0001)", "note": "The clean slab is 0.02 eV lower with spin in rev-vdW-DF2, with a moment of 5.1 μB. Every method's energy includes that gain, and the structure wasn't relaxed with it.", "BEEF-vdW": -0.2, "r²SCAN+rVV10": -0.05}, {"member": "Ti at 0.0 and 4.6 Å in C54-TiSi₂(131)", "rev-vdW-DF2": 1.76, "RPBE": 1.62, "BEEF-vdW": 1.69, "r²SCAN+rVV10": 1.95}, {"member": "Ti at 0.2 and 4.2 Å in TiN(100)", "note": "The state at 0.2 Å may be a magnet, as its test with spin gave no usable energy.", "rev-vdW-DF2": 4.53, "RPBE": 4.17, "BEEF-vdW": 4.29, "r²SCAN+rVV10": 4.5}, {"member": "Ti at 0.4 and 5.1 Å in TiSi(210)", "rev-vdW-DF2": 2.15, "RPBE": 2.06, "BEEF-vdW": 2.09, "r²SCAN+rVV10": 2.42}, {"member": "Ti at 1.0 and 4.5 Å in C49-TiSi₂(021)", "note": "At 4.5 Å the guest lies 0.8 Å off the site, beside or over the vacancy, rather than in it.", "rev-vdW-DF2": 2.47, "RPBE": 2.34, "BEEF-vdW": 2.5, "r²SCAN+rVV10": 2.71}, {"member": "Ti at 1.0 and 4.7 Å in C54-TiSi₂(111)", "rev-vdW-DF2": 2.04, "RPBE": 1.91, "BEEF-vdW": 1.96, "r²SCAN+rVV10": 2.24}, {"member": "Ti at 1.3 and 4.0 Å in Al₃Ti(110)"}, {"member": "Ti at 1.3 and 4.2 Å in γ-TiAl(110)"}, {"member": "W at 0.0 and 4.4 Å in W(110)", "rev-vdW-DF2": 1.07, "BEEF-vdW": 1.09, "r²SCAN+rVV10": 1.28}, {"member": "W at 0.0 and 4.6 Å in W(100)", "rev-vdW-DF2": 1.15, "RPBE": 1.12, "BEEF-vdW": 1.17, "r²SCAN+rVV10": 1.34}, {"member": "W at 1.2 and 5.1 Å in tetragonal WSi₂(112)", "rev-vdW-DF2": 1.33, "RPBE": 1.29, "BEEF-vdW": 1.36, "r²SCAN+rVV10": 1.58}]}, {"quantity": "the energy at the outer site over that at the inner, in eV", "methods_and_checks": ["Plane-wave PAW DFT in VASP 6.6.1, with its usual datasets at 450 eV. rev-vdW-DF2 made the structures, from the proposals of the learned potential PET-MAD. RPBE, BEEF-vdW and r²SCAN+rVV10 are single points on those, with all lengths scaled to each one's own lattice. The face is an ideal one, in a small cell with no other defect, and energies are electronic unless they say otherwise. The outer site is that element's outermost, and the inner one the deepest that was calculated on the same sublattice, each with its depth under the face's outermost atoms. B, C, N, O, P, S, the halogens, Ga, As, In and Sb are counted from their hydrides less H2, H from H2, Mn from its free atom, and the rest from their solids. Our check against measurements, mostly quoted ones, had only lone atoms in pure metals, with no halogen and only two on a lattice site. It added the interstitials' zero-point energies. For the deepest H's energy against the enthalpy of solution in the bulk, in 14 cases (H), rev-vdW-DF2 was off by a mean 0.11 eV (24% of their mean size), and by 21% in the changes between them, which met our mark. The first figure is 42% in RPBE, 52% in BEEF-vdW and 23% in r²SCAN+rVV10. For the face's state against the deepest, beside the enthalpy of segregation, in 15 cases (C, S, Si and H), rev-vdW-DF2 was off by a mean 0.29 eV (23% of their mean size), and by 56% in the changes between them, which missed our mark. The first figure is 25% in RPBE, 25% in BEEF-vdW and 30% in r²SCAN+rVV10. Those on a lattice site were off by 0.70 eV (50%) and 0.75 eV (79%), against measurements that we had marked beforehand as weak."], "members": [{"member": "Al at 0.0 and 4.1 Å in CoAl(110)", "note": "The state at 2.1 Å is 0.03 eV lower with spin in rev-vdW-DF2, with a moment of 3.2 μB. Every method's energy includes that gain, and the structure wasn't relaxed with it.", "rev-vdW-DF2": 0.05, "RPBE": -0.05, "BEEF-vdW": -0.08, "r²SCAN+rVV10": -0.05}, {"member": "Al at 0.0 and 4.2 Å in NiAl(110)", "rev-vdW-DF2": 0.47}, {"member": "Al at 0.0 and 4.3 Å in RhAl(110)", "RPBE": 0.01, "BEEF-vdW": 0.02}, {"member": "Al at 0.0 and 4.4 Å in IrAl(110)", "RPBE": 0.01, "BEEF-vdW": 0.03}, {"member": "Al at 0.0 and 4.7 Å in Al(111)"}, {"member": "Al at 0.0 and 4.7 Å in θ-CuAl₂(001)", "rev-vdW-DF2": -0.03, "RPBE": -0.07, "BEEF-vdW": -0.08, "r²SCAN+rVV10": 0.0}, {"member": "Al at 0.0 and 4.9 Å in Al₃Sc(111)", "note": "At 0.0 Å the guest lies 2.0 Å off the site, beside or over the vacancy, rather than in it."}, {"member": "Al at 0.0 and 5.3 Å in Al₃Ta(110)"}, {"member": "Al at 0.0 and 5.4 Å in Al₃Ti(110)", "rev-vdW-DF2": 0.1, "RPBE": 0.05, "BEEF-vdW": 0.01}, {"member": "Al at 0.0 and 5.5 Å in γ-TiAl(110)", "rev-vdW-DF2": 0.0, "RPBE": -0.08, "r²SCAN+rVV10": -0.01}, {"member": "Al at 0.0 and 5.7 Å in NiAl(100)", "note": "The clean slab may be a magnet, as its test with spin gave no usable energy.", "RPBE": -0.92}, {"member": "Co at 0.0 and 3.8 Å in CoSi₂(110)", "RPBE": -0.2, "r²SCAN+rVV10": -0.2}, {"member": "Co at 0.0 and 4.0 Å in Co(0001)", "rev-vdW-DF2": -0.09, "RPBE": -0.09, "BEEF-vdW": -0.1, "r²SCAN+rVV10": -0.08}, {"member": "Co at 0.1 and 4.3 Å in CoSi(100)", "note": "The clean slab may be a magnet, as its test with spin gave no usable energy.", "r²SCAN+rVV10": -0.4}, {"member": "Co at 0.2 and 4.1 Å in CoAl(110)", "rev-vdW-DF2": -0.5, "BEEF-vdW": -0.49, "r²SCAN+rVV10": -0.58}, {"member": "Co at 0.7 and 3.8 Å in CoSi₂(111)"}, {"member": "Cu at 0.0 and 3.7 Å in Cu(110)", "rev-vdW-DF2": 0.48, "RPBE": 0.44, "r²SCAN+rVV10": 0.48}, {"member": "Cu at 0.0 and 4.1 Å in Cu(111)"}, {"member": "Cu at 0.0 and 5.4 Å in Cu(100)", "note": "The state at 0.0 Å may be a magnet, as its test with spin gave no usable energy.", "BEEF-vdW": 0.37}, {"member": "Cu at 1.0 and 3.5 Å in θ-CuAl₂(001)", "rev-vdW-DF2": -0.01, "RPBE": -0.02, "BEEF-vdW": -0.02, "r²SCAN+rVV10": -0.03}, {"member": "Ir at 0.3 and 4.4 Å in IrAl(110)"}, {"member": "Ir at 0.6 and 3.5 Å in IrSi(011)", "rev-vdW-DF2": -0.04, "RPBE": 0.02, "BEEF-vdW": -0.03, "r²SCAN+rVV10": -0.01}, {"member": "Mo at 0.0 and 4.0 Å in Mo(321)", "rev-vdW-DF2": -1.24, "RPBE": -1.23, "BEEF-vdW": -1.28, "r²SCAN+rVV10": -1.31}, {"member": "Mo at 0.0 and 4.4 Å in Mo(110)", "BEEF-vdW": -0.92, "r²SCAN+rVV10": -0.9}, {"member": "Mo at 0.0 and 4.6 Å in Mo(100)", "note": "The state at 4.6 Å may be a magnet, as its test with spin gave no usable energy.", "rev-vdW-DF2": -1.68, "RPBE": -1.64, "BEEF-vdW": -1.66, "r²SCAN+rVV10": -1.64}, {"member": "Mo at 0.0 and 5.2 Å in Mo(111)", "rev-vdW-DF2": -1.38, "RPBE": -1.38, "BEEF-vdW": -1.4, "r²SCAN+rVV10": -1.45}, {"member": "Mo at 0.1 and 4.6 Å in tetragonal MoSi₂(110)", "rev-vdW-DF2": -2.75, "RPBE": -2.61, "BEEF-vdW": -2.71, "r²SCAN+rVV10": -3.0}, {"member": "Mo at 0.6 and 4.1 Å in Mo₃Si(110)", "rev-vdW-DF2": -0.7, "BEEF-vdW": -0.69}, {"member": "Mo at 1.1 and 5.0 Å in tetragonal MoSi₂(112)", "note": "The state at 1.1 Å isn't the lowest that was found. A structure with one of the film's atoms moved by over 1.5 Å lies 0.35 eV lower, in rev-vdW-DF2 on the structures' mesh, and such structures weren't sought for themselves.", "rev-vdW-DF2": -0.77, "RPBE": -0.69, "BEEF-vdW": -0.77, "r²SCAN+rVV10": -0.77}, {"member": "Mo at 1.2 and 4.6 Å in hexagonal MoSi₂(10-11)", "rev-vdW-DF2": -0.77, "BEEF-vdW": -0.8}, {"member": "N at 0.0 and 4.3 Å in TiN(100)", "note": "At 0.0 Å the guest lies 1.0 Å off the site, beside or over the vacancy, rather than in it.", "rev-vdW-DF2": -1.88, "RPBE": -1.87, "BEEF-vdW": -1.97, "r²SCAN+rVV10": -1.74}, {"member": "N at 0.0 and 4.8 Å in ε-TaN(10-11)", "rev-vdW-DF2": -3.38, "RPBE": -3.22, "BEEF-vdW": -3.37, "r²SCAN+rVV10": -3.41}, {"member": "Nb at 0.7 and 4.1 Å in NbSi₂(10-12)", "rev-vdW-DF2": -1.57, "RPBE": -1.52, "BEEF-vdW": -1.65, "r²SCAN+rVV10": -1.74}, {"member": "Pd at 0.0 and 3.9 Å in Pd(100)", "note": "The state at 0.0 Å is 0.05 eV lower with spin in rev-vdW-DF2, with a moment of 5.1 μB. Every method's energy includes that gain, and the structure wasn't relaxed with it. The state at 3.9 Å is 0.07 eV lower with spin in rev-vdW-DF2, with a moment of 6.3 μB. Every method's energy includes that gain, and the structure wasn't relaxed with it.", "BEEF-vdW": 0.2}, {"member": "Pd at 0.0 and 4.5 Å in Pd(111)", "note": "The state at 0.0 Å is 0.08 eV lower with spin in rev-vdW-DF2, with a moment of 8.1 μB. Every method's energy includes that gain, and the structure wasn't relaxed with it. The state at 2.3 Å is 0.10 eV lower with spin in rev-vdW-DF2, with a moment of 8.1 μB. Every method's energy includes that gain, and the structure wasn't relaxed with it. The state at 4.5 Å is 0.08 eV lower with spin in rev-vdW-DF2, with a moment of 8.5 μB. Every method's energy includes that gain, and the structure wasn't relaxed with it."}, {"member": "Pt at 0.0 and 4.6 Å in Pt(111)", "note": "The state at 2.3 Å is 0.03 eV lower with spin in rev-vdW-DF2, with a moment of 2.2 μB. Every method's energy includes that gain, and the structure wasn't relaxed with it. The state at 4.6 Å is 0.02 eV lower with spin in rev-vdW-DF2, with a moment of 2.3 μB. Every method's energy includes that gain, and the structure wasn't relaxed with it.", "rev-vdW-DF2": 0.48, "RPBE": 0.53, "r²SCAN+rVV10": 0.61}, {"member": "Pt at 1.0 and 4.0 Å in PtSi(011)"}, {"member": "Rh at 0.0 and 3.7 Å in Rh(100)", "note": "The state at 0.0 Å may be a magnet, as its test with spin gave no usable energy."}, {"member": "Rh at 0.0 and 4.3 Å in Rh(111)"}, {"member": "Rh at 0.0 and 4.5 Å in Rh(211)", "BEEF-vdW": -0.3}, {"member": "Rh at 0.0 and 5.2 Å in Rh(110)"}, {"member": "Rh at 0.2 and 4.3 Å in RhAl(110)"}, {"member": "Rh at 0.5 and 3.3 Å in MnP-type RhSi(011)", "RPBE": -0.1}, {"member": "Ru at 0.0 and 3.9 Å in Ru(10-15)", "rev-vdW-DF2": -0.67, "RPBE": -0.61}, {"member": "Ru at 0.0 and 4.2 Å in Ru(0001)", "BEEF-vdW": -0.37}, {"member": "Ru at 0.0 and 4.4 Å in Ru(10-11)"}, {"member": "Ru at 0.0 and 4.6 Å in Ru(10-10)", "RPBE": -0.61, "r²SCAN+rVV10": -0.67}, {"member": "Ru at 0.2 and 4.2 Å in CsCl-type RuSi(110)"}, {"member": "Sc at 0.0 and 4.8 Å in ScSi(010)", "r²SCAN+rVV10": -0.9}, {"member": "Sc at 0.2 and 4.9 Å in Al₃Sc(111)", "rev-vdW-DF2": -0.53, "BEEF-vdW": -0.53, "r²SCAN+rVV10": -0.6}, {"member": "Si at 0.0 and 3.2 Å in Mo₃Si(110)"}, {"member": "Si at 0.0 and 3.8 Å in CoSi₂(110)", "note": "At 0.0 Å the guest lies 2.3 Å off the site, beside or over the vacancy, rather than in it. The state at 0.0 Å isn't the lowest that was found. A structure with the guest over 2.4 Å from the site lies 0.10 eV lower, in rev-vdW-DF2 on the structures' mesh, and such structures weren't sought for themselves.", "RPBE": -0.5, "BEEF-vdW": -0.6, "r²SCAN+rVV10": -0.57}, {"member": "Si at 0.0 and 4.1 Å in NbSi₂(10-12)", "note": "At 0.0 Å the guest lies 1.2 Å off the site, beside or over the vacancy, rather than in it.", "rev-vdW-DF2": -0.06}, {"member": "Si at 0.0 and 4.2 Å in CsCl-type RuSi(110)", "rev-vdW-DF2": 0.3, "r²SCAN+rVV10": 0.37}, {"member": "Si at 0.0 and 4.2 Å in MnP-type RhSi(011)", "RPBE": -0.47, "BEEF-vdW": -0.49}, {"member": "Si at 0.0 and 4.2 Å in TaSi₂(10-12)", "note": "At 0.0 Å the guest lies 1.2 Å off the site, beside or over the vacancy, rather than in it.", "rev-vdW-DF2": 0.3}, {"member": "Si at 0.0 and 4.4 Å in C54-TiSi₂(111)", "note": "The state at 3.1 Å may be a magnet, as its test with spin gave no usable energy.", "BEEF-vdW": 0.08}, {"member": "Si at 0.0 and 4.4 Å in CoSi(100)", "note": "The clean slab may be a magnet, as its test with spin gave no usable energy. The state at 0.0 Å is 0.02 eV lower with spin in rev-vdW-DF2, with a moment of 1.8 μB. Every method's energy includes that gain, and the structure wasn't relaxed with it.", "RPBE": 0.06, "BEEF-vdW": 0.01}, {"member": "Si at 0.0 and 4.4 Å in tetragonal MoSi₂(112)", "note": "At 0.0 Å the guest lies 1.0 Å off the site, beside or over the vacancy, rather than in it. The state at 0.5 Å isn't the lowest that was found. A structure with one of the film's atoms moved by over 1.5 Å lies 0.19 eV lower, in rev-vdW-DF2 on the structures' mesh, and such structures weren't sought for themselves.", "RPBE": -1.04, "BEEF-vdW": -1.08}, {"member": "Si at 0.0 and 4.4 Å in tetragonal WSi₂(112)", "note": "The state at 0.0 Å isn't the lowest that was found. A structure with the guest over 2.4 Å from the site lies 0.69 eV lower, in rev-vdW-DF2 on the structures' mesh, and such structures weren't sought for themselves. The state at 2.5 Å isn't the lowest that was found. A structure with one of the film's atoms moved by over 1.5 Å lies 0.07 eV lower, in rev-vdW-DF2 on the structures' mesh, and such structures weren't sought for themselves.", "RPBE": -0.9}, {"member": "Si at 0.0 and 4.5 Å in IrSi(011)", "rev-vdW-DF2": -0.53, "r²SCAN+rVV10": -0.56}, {"member": "Si at 0.0 and 4.5 Å in tetragonal MoSi₂(110)", "rev-vdW-DF2": -1.55, "RPBE": -1.58, "BEEF-vdW": -1.68, "r²SCAN+rVV10": -1.64}, {"member": "Si at 0.0 and 4.6 Å in C54-TiSi₂(131)", "note": "At 0.0 Å the guest lies 1.2 Å off the site, beside or over the vacancy, rather than in it. The state at 0.5 Å isn't the lowest that was found. A structure with one of the film's atoms moved by over 1.5 Å lies 0.36 eV lower, in rev-vdW-DF2 on the structures' mesh, and such structures weren't sought for themselves.", "rev-vdW-DF2": -0.3}, {"member": "Si at 0.0 and 4.6 Å in NiSi₂(111)", "note": "At 0.0 Å the guest lies 2.2 Å off the site, beside or over the vacancy, rather than in it.", "rev-vdW-DF2": 1.12, "r²SCAN+rVV10": 1.11}, {"member": "Si at 0.0 and 4.9 Å in NiSi(111)", "note": "At 0.0 Å the guest lies 1.2 Å off the site, beside or over the vacancy, rather than in it. The state at 0.0 Å has one of the film's atoms 1.5 Å off its site, so its energy includes that rearrangement. The state at 2.5 Å has a whole plane of the film shifted sideways by 0.3 Å, so its energy may depend on the slab's size. The state at 2.5 Å isn't the lowest that was found. A structure with one of the film's atoms moved by over 1.5 Å lies 0.51 eV lower, in rev-vdW-DF2 on the structures' mesh, and such structures weren't sought for themselves.", "rev-vdW-DF2": -0.61, "RPBE": -0.69}, {"member": "Si at 0.0 and 5.0 Å in TiSi(210)", "BEEF-vdW": 0.77, "r²SCAN+rVV10": 1.1}, {"member": "Si at 0.0 and 5.1 Å in PtSi(011)", "note": "At 0.0 Å the guest lies 1.9 Å off the site, beside or over the vacancy, rather than in it. The state at 1.9 Å isn't the lowest that was found. A structure with one of the film's atoms moved by over 1.5 Å lies 0.22 eV lower, in rev-vdW-DF2 on the structures' mesh, and such structures weren't sought for themselves.", "RPBE": -0.5, "r²SCAN+rVV10": -0.5}, {"member": "Si at 0.0 and 5.1 Å in Ti₅Si₃(0001)", "r²SCAN+rVV10": -0.04}, {"member": "Si at 0.0 and 5.4 Å in C49-TiSi₂(021)", "note": "At 0.0 Å the guest lies 0.9 Å off the site, beside or over the vacancy, rather than in it. The state at 5.4 Å wasn't fully relaxed, and has a force of 0.04 eV/Å.", "rev-vdW-DF2": 0.05, "RPBE": -0.05, "BEEF-vdW": -0.09}, {"member": "Si at 0.0 and 6.1 Å in CoSi₂(111)", "note": "At 0.0 Å the guest lies 2.1 Å off the site, beside or over the vacancy, rather than in it.", "RPBE": -0.4, "BEEF-vdW": -0.47}, {"member": "Si at 0.4 and 5.4 Å in ScSi(010)", "note": "The state at 5.4 Å may be a magnet, as its test with spin gave no usable energy.", "BEEF-vdW": -0.2}, {"member": "Si at 0.6 and 3.5 Å in δ-Ni₂Si(100)", "note": "The clean slab may be a magnet, as its test with spin gave no usable energy.", "r²SCAN+rVV10": 0.37}, {"member": "Ta at 0.0 and 4.6 Å in Ta(110)", "rev-vdW-DF2": -0.37, "RPBE": -0.44, "BEEF-vdW": -0.5}, {"member": "Ta at 0.6 and 3.7 Å in ε-TaN(10-11)", "note": "The state at 0.9 Å has one of the film's atoms 1.2 Å off its site, so its energy includes that rearrangement.", "rev-vdW-DF2": -2.97, "RPBE": -2.8, "BEEF-vdW": -2.88, "r²SCAN+rVV10": -3.09}, {"member": "Ta at 0.8 and 4.2 Å in TaSi₂(10-12)", "rev-vdW-DF2": -1.57, "RPBE": -1.52, "BEEF-vdW": -1.65, "r²SCAN+rVV10": -1.73}, {"member": "Ta at 1.3 and 4.0 Å in Al₃Ta(110)"}, {"member": "Ti at 0.0 and 4.5 Å in Ti(0001)", "note": "The clean slab is 0.02 eV lower with spin in rev-vdW-DF2, with a moment of 5.1 μB. Every method's energy includes that gain, and the structure wasn't relaxed with it.", "RPBE": -0.5, "BEEF-vdW": -0.48, "r²SCAN+rVV10": -0.54}, {"member": "Ti at 0.0 and 4.6 Å in C54-TiSi₂(131)", "rev-vdW-DF2": -1.78, "RPBE": -1.65, "BEEF-vdW": -1.71, "r²SCAN+rVV10": -1.82}, {"member": "Ti at 0.2 and 4.2 Å in TiN(100)", "note": "The state at 0.2 Å may be a magnet, as its test with spin gave no usable energy.", "rev-vdW-DF2": -0.3, "RPBE": -0.3}, {"member": "Ti at 0.4 and 5.1 Å in TiSi(210)", "rev-vdW-DF2": -1.33, "RPBE": -1.25, "BEEF-vdW": -1.31, "r²SCAN+rVV10": -1.39}, {"member": "Ti at 1.0 and 4.5 Å in C49-TiSi₂(021)", "note": "At 4.5 Å the guest lies 0.8 Å off the site, beside or over the vacancy, rather than in it.", "RPBE": -1.19, "BEEF-vdW": -1.31, "r²SCAN+rVV10": -1.32}, {"member": "Ti at 1.0 and 4.7 Å in C54-TiSi₂(111)", "rev-vdW-DF2": -1.19, "RPBE": -1.16, "r²SCAN+rVV10": -1.28}, {"member": "Ti at 1.3 and 4.0 Å in Al₃Ti(110)"}, {"member": "Ti at 1.3 and 4.2 Å in γ-TiAl(110)", "rev-vdW-DF2": -0.09, "RPBE": -0.07, "BEEF-vdW": -0.09, "r²SCAN+rVV10": -0.07}, {"member": "W at 0.0 and 4.4 Å in W(110)", "rev-vdW-DF2": -1.02, "RPBE": -1.0, "BEEF-vdW": -1.08}, {"member": "W at 0.0 and 4.6 Å in W(100)", "rev-vdW-DF2": -1.96, "RPBE": -1.88, "BEEF-vdW": -1.93, "r²SCAN+rVV10": -1.82}, {"member": "W at 1.2 and 5.1 Å in tetragonal WSi₂(112)", "rev-vdW-DF2": -0.69, "RPBE": -0.6, "BEEF-vdW": -0.69, "r²SCAN+rVV10": -0.67}]}]}